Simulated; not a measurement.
{"formula": "KAlMo2O8", "space_group": "P-3m1", "property": "band gap", "method": {"name": "HSE06, without phonons or spin–orbit coupling, but for the values that name the coupling", "program": "dft"}, "values": {"band_gap_eV": 5.42, "gap_type": "direct", "valence_top_at": "Γ", "conduction_bottom_at": "Γ", "least_direct_gap_eV": 5.42, "band_gap_with_spin_orbit_eV": 5.41}, "structure": {"cell": {"a": 5.554, "c": 7.024}, "sites": [["K", "1a", 0, 0, 0], ["Al", "1b", 0, 0, 0.5], ["Mo", "2d", "1/3", "2/3", 0.2618], ["O", "2d", "1/3", "2/3", 0.0166], ["O", "6i", 0.158, 0.842, 0.341]], "relaxed_in": "r²SCAN", "starting_structure": "a calculated one from the Materials Project"}, "ground_state": {"method": "r²SCAN", "program": "dft", "energy_above_hull_meV_per_atom": 0, "band_gap_eV": 4.36, "magnetic_order": "none"}, "notes_on_the_results": {"notes": ["The gap with spin–orbit coupling is HSE06's, less the 0.01 eV that the coupling takes from the gap in r²SCAN on this structure."], "on_the_method": {"known_error": "In our tests on 35 oxides of early transition metals to which it gave over 4 eV, HSE06's gap was always wider than the measured one, mostly an edge of absorption, by 1.0 eV on average."}}, "run_times": {"this_property": ["HSE06 single point with band energies (12 atoms, 36 k-points, bands at 4 k-points): 13 s on 16 vCPUs (AMD EPYC).", "r²SCAN+SOC single point with band energies (12 atoms, 4×4×4 k-mesh, with a search for the band edges over many further k-points): 7 s on 16 vCPUs (AMD EPYC).", "Together these used 5.3 vCPU-minutes.", "Of these, the runs added for a study of the band edges with spin–orbit coupling (methods run: r²SCAN+SOC) used 1.9 vCPU-minutes.", "A calculation may also rest on runs that weren't added for it."]}}